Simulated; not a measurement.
{"formula": "P", "space_group": "P-1", "property": "effective masses", "method": {"name": "r²SCAN+rVV10 without spin–orbit coupling or phonons, as the bare bands' conductivity masses, averaged over each edge's carriers at 300 K", "program": "The DFT code and BoltzTraP2 26.3.1", "known_error": "In our tests against HSE06 with spin–orbit coupling, r²SCAN's mean masses were 8% off for the electrons of 12 semiconductors and 13% off for the holes of nine, which were mostly too light."}, "notes": ["A carrier's mass is the harmonic mean over directions.", "The distance to the next band is the least at one k-point, among the states within 0.1 eV of the edge.", "Coordinates of k are in the reciprocal axes of the conventional cell.", "The remaining notes are on the crystal's structure and ground state.", "The gap in r²SCAN+rVV10 is typically 20 to 30% too narrow, by our tests."], "values": {"electron_mass_mₑ": 1.1, "electron_masses_by_direction_mₑ": {"at 29° from the normal to the ac plane": 0.55, "at 32° from the normal to the bc plane": 1.7, "at 35° from c": 5.2}, "electron_density_of_states_mass_mₑ": 2.5, "effective_density_of_conduction_states_at_300_K_per_cm3": 9.8e+19, "conduction_bottom_at": "near k = (0.13, −0.58, 0.21)", "distance_to_the_next_conduction_band_eV": 0.0, "hole_mass_mₑ": 1.0, "hole_masses_by_direction_mₑ": {"at 31° from the normal to the bc plane": 0.55, "at 38° from b": 1.1, "at 44° from a": 3.5}, "hole_density_of_states_mass_mₑ": 1.4, "effective_density_of_valence_states_at_300_K_per_cm3": 4.2e+19, "valence_top_at": "zone-boundary point k = (0, 0.5, 0)", "distance_to_the_next_valence_band_eV": 0.03}, "measured": ["Measured on P (black phosphorus, Cmce): electron mass 0.362 m_e (single crystal, cyclotron mass, field perpendicular to ab plane, 1.3-3.2 meV, cyclotron resonance).", "Measured on P (black phosphorus, Cmce): electron mass 0.103 m_e (single crystal, cyclotron mass, field perpendicular to bc plane, 1.3-3.2 meV, cyclotron resonance).", "Measured on P (black phosphorus, Cmce): electron mass 0.12 m_e (single crystal, cyclotron mass, field perpendicular to bc plane, 10.4 meV, cyclotron resonance).", "Measured on P (black phosphorus, orthorhombic, Cmce): hole mass 0.238 m_e (single crystal, cyclotron mass in the a-c plane, field along b).", "Measured on P (black, Cmce): hole mass 0.26 m_e.", "Measured on P (black phosphorus, Cmce): hole mass 0.166 m_e (single crystal, cyclotron mass, field perpendicular to bc plane, 10.4 meV, cyclotron resonance)."], "structure": {"cell": {"a": 7.134, "b": 11.683, "c": 12.378, "alpha": 105.02, "beta": 107.14, "gamma": 96.34}, "sites": [["P", "2i", 0.0043, 0.4297, 0.3366], ["P", "2i", 0.0362, 0.9495, 0.4209], ["P", "2i", 0.0379, 0.1029, 0.3457], ["P", "2i", 0.0368, 0.4731, 0.7955], ["P", "2i", 0.0466, 0.9887, 0.8462], ["P", "2i", 0.0823, 0.4172, 0.0657], ["P", "2i", 0.1193, 0.8342, 0.9081], ["P", "2i", 0.1811, 0.27, 0.1345], ["P", "2i", 0.2306, 0.6586, 0.3328], ["P", "2i", 0.2343, 0.8273, 0.6478], ["P", "2i", 0.2421, 0.7242, 0.7733], ["P", "2i", 0.2506, 0.1858, 0.6565], ["P", "2i", 0.2574, 0.7756, 0.2233], ["P", "2i", 0.2899, 0.3689, 0.3291], ["P", "2i", 0.298, 0.2406, 0.848], ["P", "2i", 0.3635, 0.0808, 0.9055], ["P", "2i", 0.3842, 0.6705, 0.089], ["P", "2i", 0.4038, 0.4989, 0.1291], ["P", "2i", 0.4628, 0.5449, 0.3249], ["P", "2i", 0.4889, 0.9736, 0.7724], ["P", "2i", 0.4891, 0.0824, 0.65]], "relaxed_in": "r²SCAN+rVV10", "starting_structure": "a calculated one from the Materials Project"}, "ground_state": {"method": "r²SCAN+rVV10", "program": "dft", "energy_above_hull_meV_per_atom": 0, "magnetic_order": "none"}, "run_times": {"this_property": ["r²SCAN+rVV10 single point with band energies, 7 runs (42 atoms, 12 k-points): from 26 s (bands at 1 k-point) to 6.3 min (bands at 320 k-points) on 16 vCPUs, summing to 19 min.", "BoltzTraP2, band interpolation and Boltzmann transport (42 atoms, 13 bands, 591 irreducible k-points): 17 s on 4 vCPUs (Intel Xeon).", "Together these used 5.0 vCPU-hours."]}}